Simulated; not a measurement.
{"formula": "Cu3Au", "space_group": "Pm-3m", "property": "the elastic constants, and the bulk, shear and Young's moduli", "method": {"name": "small strains, starting from the crystal as relaxed in LDA", "program": "our DFT code", "run_in": "LDA", "as_run": ["Our DFT code strained the relaxed crystal, in LDA."], "in_general": "The cell is strained slightly along each independent direction, its atoms are relaxed, and the elastic constants are read from the stresses, in the ground state's own method and magnetic order. The moduli are Hill's means for a dense polycrystal at 0 K. They say how a perfect crystal gives at first, and nothing of when it yields or breaks. Our DFT code, VASP or ABINIT gives the forces and stresses, and our own scripts fit the constants to them. Outside our DFT code they also relax the atoms, and they correct VASP's stress for its cutoff."}, "notes": ["Our DFT code strained the relaxed crystal, in LDA."], "values": {"bulk_modulus_in_GPa": 191, "shear_modulus_in_GPa": 61, "Young's_modulus_in_GPa": 165}, "structure": {"cell": {"a": 3.671}, "sites": [["Cu", "3c", 0, 0.5, 0.5], ["Au", "1a", 0, 0, 0]], "relaxed_in": "LDA", "starting_structure": "a measured one from the Crystallography Open Database"}, "notes_on_the_results": {"notes": ["Elastic constants in GPa (atoms relaxed under strains of about 2%): C₁₁ = 239, C₁₂ = 167, C₄₄ = 87.0.", "A polycrystal, by Hill's mean: bulk modulus 191 GPa, shear modulus 61.0 GPa, Young's modulus 165 GPa, Poisson's ratio 0.36."]}, "run_times": {"this_calculation": ["Our DFT code, LDA relaxation in a fixed cell for the elastic constants, 2 runs (4 atoms, 20×20×20 k-mesh, 1 step): 8 to 16 s each on 16 vCPUs."]}}